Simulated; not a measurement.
{"formula": "Ti2(SO4)3", "space_group": "P-1", "property": "infrared spectrum", "method": {"name": "r²SCAN+U (U = 1.4 eV on Ti), from the harmonic vibrations at Γ and the Born charges, with those charges from Berry phases, and with the electronic permittivity in HSE06", "program": "dft", "known_error": "In our tests of r²SCAN on 200 measured infrared and Raman lines of 41 crystals, half of the frequencies were within 1.6% and nine in ten within 7%, soft ones worst, but no intensity was compared with a measurement; none of those tests was on a magnet."}, "notes": ["In our tests HSE06's electronic permittivity was 5% below the measured one in MnO, and 7 to 25% below PBEsol+U's in four oxides.", "By symmetry, the optical modes are 51Ag, seen in Raman spectra alone; and 48Au, seen in infrared spectra alone.", "Only a few kinds of bond are examined in naming a mode's motion, so it may also stretch others.", "The lines are at their harmonic, transverse frequencies. Stability away from Γ wasn't calculated. Intensities are areas, averaged over directions and for a mole of the formula as it's written. A relative one has the largest as 100, and is null where symmetry forbids the line. Only the main shares of the kinetic energy are given.", "The remaining notes are on the crystal's structure and ground state.", "r²SCAN+U can choose the wrong magnetic order, or give one to a crystal that really has none.", "A U can give moments to a compound with one d electron that really has none, as it does the metal SrVO₃, and VO₂, whose ions really pair.", "With a U, an order of the d orbitals can distort a crystal far more than it really does."], "caution": "The crystal's structure or ground state is in some doubt; see the notes after the results.", "values": {"infrared_active_lines": 48, "strongest_line_cm-1": 1113, "its_intensity_km_per_mol": 3197, "total_intensity_km_per_mol": 18193, "highest_polar_longitudinal_frequency_cm-1": 1288, "lines": [{"frequency_cm-1": 49, "symmetry": "Ag", "relative_intensity": null, "raman_active": true, "kinetic_energy": "O 91%", "motion": "turns SO₄ groups"}, {"frequency_cm-1": 69, "symmetry": "Ag", "relative_intensity": null, "raman_active": true, "kinetic_energy": "O 88%", "motion": "turns SO₄ groups"}, {"frequency_cm-1": 82, "symmetry": "Au", "relative_intensity": 0, "raman_active": false, "kinetic_energy": "O 86%", "motion": "turns SO₄ groups"}, {"frequency_cm-1": 102, "symmetry": "Au", "relative_intensity": 0, "raman_active": false, "kinetic_energy": "O 86%", "motion": "turns SO₄ groups"}, {"frequency_cm-1": 109, "symmetry": "Ag", "relative_intensity": null, "raman_active": true, "kinetic_energy": "O 78%, Ti 16%", "motion": "turns SO₄ groups"}, {"frequency_cm-1": 109, "symmetry": "Au", "relative_intensity": 0, "raman_active": false, "kinetic_energy": "O 87%", "motion": "turns SO₄ groups"}, {"frequency_cm-1": 111, "symmetry": "Ag", "relative_intensity": null, "raman_active": true, "kinetic_energy": "O 72%, S 21%", "motion": "shifts SO₄ groups"}, {"frequency_cm-1": 114, "symmetry": "Ag", "relative_intensity": null, "raman_active": true, "kinetic_energy": "O 69%, S 19%", "motion": "shifts SO₄ groups"}, {"frequency_cm-1": 126, "symmetry": "Ag", "relative_intensity": null, "raman_active": true, "kinetic_energy": "O 81%", "motion": "turns SO₄ groups"}, {"frequency_cm-1": 129, "symmetry": "Au", "relative_intensity": 0, "raman_active": false, "kinetic_energy": "O 74%, S 23%", "motion": "shifts SO₄ groups"}, {"frequency_cm-1": 131, "symmetry": "Ag", "relative_intensity": null, "raman_active": true, "kinetic_energy": "O 76%, S 17%"}, {"frequency_cm-1": 132, "symmetry": "Au", "relative_intensity": 0, "raman_active": false, "kinetic_energy": "O 73%, S 20%", "motion": "shifts SO₄ groups"}, {"frequency_cm-1": 141, "symmetry": "Ag", "relative_intensity": null, "raman_active": true, "kinetic_energy": "O 71%"}, {"frequency_cm-1": 147, "symmetry": "Ag", "relative_intensity": null, "raman_active": true, "kinetic_energy": "O 53%, Ti 25%, S 22%", "motion": "shifts SO₄ groups"}, {"frequency_cm-1": 147, "symmetry": "Au", "relative_intensity": 1, "raman_active": false, "kinetic_energy": "O 75%, S 19%", "motion": "shifts SO₄ groups"}, {"frequency_cm-1": 152, "symmetry": "Ag", "relative_intensity": null, "raman_active": true, "kinetic_energy": "O 56%, Ti 23%, S 20%"}, {"frequency_cm-1": 158, "symmetry": "Ag", "relative_intensity": null, "raman_active": true, "kinetic_energy": "O 80%", "motion": "turns SO₄ groups"}, {"frequency_cm-1": 160, "symmetry": "Au", "relative_intensity": 1, "raman_active": false, "kinetic_energy": "O 68%, Ti 24%"}, {"frequency_cm-1": 164, "symmetry": "Ag", "relative_intensity": null, "raman_active": true, "kinetic_energy": "O 48%, Ti 27%, S 25%", "motion": "shifts SO₄ groups"}, {"frequency_cm-1": 165, "symmetry": "Ag", "relative_intensity": null, "raman_active": true, "kinetic_energy": "O 71%, S 16%"}, {"frequency_cm-1": 167, "symmetry": "Au", "relative_intensity": 1, "raman_active": false, "kinetic_energy": "O 81%", "motion": "turns SO₄ groups"}, {"frequency_cm-1": 177, "symmetry": "Au", "relative_intensity": 0, "raman_active": false, "kinetic_energy": "O 94%", "motion": "turns SO₄ groups"}, {"frequency_cm-1": 177, "symmetry": "Ag", "relative_intensity": null, "raman_active": true, "kinetic_energy": "O 87%", "motion": "turns SO₄ groups"}, {"frequency_cm-1": 187, "symmetry": "Au", "relative_intensity": 2, "raman_active": false, "kinetic_energy": "O 85%", "motion": "turns SO₄ groups"}, {"frequency_cm-1": 191, "symmetry": "Ag", "relative_intensity": null, "raman_active": true, "kinetic_energy": "O 84%"}, {"frequency_cm-1": 194, "symmetry": "Au", "relative_intensity": 0, "raman_active": false, "kinetic_energy": "O 87%", "motion": "turns SO₄ groups"}, {"frequency_cm-1": 204, "symmetry": "Au", "relative_intensity": 5, "raman_active": false, "kinetic_energy": "O 85%", "motion": "turns SO₄ groups"}, {"frequency_cm-1": 225, "symmetry": "Ag", "relative_intensity": null, "raman_active": true, "kinetic_energy": "O 89%", "motion": "turns SO₄ groups"}, {"frequency_cm-1": 231, "symmetry": "Au", "relative_intensity": 0, "raman_active": false, "kinetic_energy": "O 81%"}, {"frequency_cm-1": 237, "symmetry": "Ag", "relative_intensity": null, "raman_active": true, "kinetic_energy": "O 73%, Ti 17%"}, {"frequency_cm-1": 246, "symmetry": "Au", "relative_intensity": 0, "raman_active": false, "kinetic_energy": "O 78%, S 17%", "motion": "shifts SO₄ groups"}, {"frequency_cm-1": 260, "symmetry": "Ag", "relative_intensity": null, "raman_active": true, "kinetic_energy": "Ti 57%, O 38%"}, {"frequency_cm-1": 273, "symmetry": "Au", "relative_intensity": 0, "raman_active": false, "kinetic_energy": "O 62%, Ti 22%, S 16%"}, {"frequency_cm-1": 277, "symmetry": "Au", "relative_intensity": 2, "raman_active": false, "kinetic_energy": "Ti 48%, O 43%"}, {"frequency_cm-1": 281, "symmetry": "Au", "relative_intensity": 2, "raman_active": false, "kinetic_energy": "Ti 60%, O 36%"}, {"frequency_cm-1": 298, "symmetry": "Ag", "relative_intensity": null, "raman_active": true, "kinetic_energy": "O 67%, S 17%, Ti 16%", "motion": "shifts SO₄ groups"}, {"frequency_cm-1": 313, "symmetry": "Ag", "relative_intensity": null, "raman_active": true, "kinetic_energy": "Ti 54%, O 43%", "motion": "stretches Ti–O"}, {"frequency_cm-1": 316, "symmetry": "Ag", "relative_intensity": null, "raman_active": true, "kinetic_energy": "Ti 55%, O 39%", "motion": "stretches Ti–O"}, {"frequency_cm-1": 319, "symmetry": "Au", "relative_intensity": 35, "raman_active": false, "kinetic_energy": "Ti 56%, O 40%", "motion": "stretches Ti–O"}, {"frequency_cm-1": 322, "symmetry": "Au", "relative_intensity": 29, "raman_active": false, "kinetic_energy": "Ti 58%, O 39%"}, {"frequency_cm-1": 324, "symmetry": "Ag", "relative_intensity": null, "raman_active": true, "kinetic_energy": "Ti 51%, O 44%"}, {"frequency_cm-1": 331, "symmetry": "Au", "relative_intensity": 37, "raman_active": false, "kinetic_energy": "Ti 50%, O 48%", "motion": "stretches Ti–O"}, {"frequency_cm-1": 334, "symmetry": "Ag", "relative_intensity": null, "raman_active": true, "kinetic_energy": "Ti 51%, O 44%", "motion": "stretches Ti–O"}, {"frequency_cm-1": 342, "symmetry": "Ag", "relative_intensity": null, "raman_active": true, "kinetic_energy": "Ti 62%, O 35%"}, {"frequency_cm-1": 342, "symmetry": "Au", "relative_intensity": 15, "raman_active": false, "kinetic_energy": "Ti 62%, O 36%"}, {"frequency_cm-1": 423, "symmetry": "Au", "relative_intensity": 1, "raman_active": false, "kinetic_energy": "O 98%", "motion": "bends SO₄ groups"}, {"frequency_cm-1": 429, "symmetry": "Au", "relative_intensity": 2, "raman_active": false, "kinetic_energy": "O 97%", "motion": "bends SO₄ groups"}, {"frequency_cm-1": 437, "symmetry": "Ag", "relative_intensity": null, "raman_active": true, "kinetic_energy": "O 96%", "motion": "bends SO₄ groups"}, {"frequency_cm-1": 440, "symmetry": "Ag", "relative_intensity": null, "raman_active": true, "kinetic_energy": "O 95%", "motion": "bends SO₄ groups"}, {"frequency_cm-1": 444, "symmetry": "Au", "relative_intensity": 0, "raman_active": false, "kinetic_energy": "O 97%", "motion": "bends SO₄ groups"}, {"frequency_cm-1": 451, "symmetry": "Ag", "relative_intensity": null, "raman_active": true, "kinetic_energy": "O 96%", "motion": "bends SO₄ groups"}, {"frequency_cm-1": 452, "symmetry": "Au", "relative_intensity": 2, "raman_active": false, "kinetic_energy": "O 95%", "motion": "bends SO₄ groups"}, {"frequency_cm-1": 456, "symmetry": "Au", "relative_intensity": 1, "raman_active": false, "kinetic_energy": "O 95%", "motion": "bends SO₄ groups"}, {"frequency_cm-1": 457, "symmetry": "Ag", "relative_intensity": null, "raman_active": true, "kinetic_energy": "O 98%", "motion": "bends SO₄ groups"}, {"frequency_cm-1": 459, "symmetry": "Ag", "relative_intensity": null, "raman_active": true, "kinetic_energy": "O 95%", "motion": "bends SO₄ groups"}, {"frequency_cm-1": 466, "symmetry": "Ag", "relative_intensity": null, "raman_active": true, "kinetic_energy": "O 95%", "motion": "bends SO₄ groups"}, {"frequency_cm-1": 472, "symmetry": "Au", "relative_intensity": 1, "raman_active": false, "kinetic_energy": "O 84%, Ti 15%", "motion": "bends SO₄ groups"}, {"frequency_cm-1": 583, "symmetry": "Au", "relative_intensity": 1, "raman_active": false, "kinetic_energy": "O 68%, S 31%", "motion": "bends SO₄ groups"}, {"frequency_cm-1": 585, "symmetry": "Ag", "relative_intensity": null, "raman_active": true, "kinetic_energy": "O 69%, S 30%", "motion": "bends SO₄ groups"}, {"frequency_cm-1": 591, "symmetry": "Ag", "relative_intensity": null, "raman_active": true, "kinetic_energy": "O 71%, S 28%", "motion": "bends SO₄ groups"}, {"frequency_cm-1": 594, "symmetry": "Au", "relative_intensity": 2, "raman_active": false, "kinetic_energy": "O 68%, S 31%", "motion": "bends SO₄ groups"}, {"frequency_cm-1": 602, "symmetry": "Au", "relative_intensity": 0, "raman_active": false, "kinetic_energy": "O 67%, S 29%", "motion": "bends SO₄ groups"}, {"frequency_cm-1": 606, "symmetry": "Ag", "relative_intensity": null, "raman_active": true, "kinetic_energy": "O 71%, S 29%", "motion": "bends SO₄ groups"}, {"frequency_cm-1": 606, "symmetry": "Au", "relative_intensity": 1, "raman_active": false, "kinetic_energy": "O 68%, S 30%", "motion": "bends SO₄ groups"}, {"frequency_cm-1": 615, "symmetry": "Au", "relative_intensity": 2, "raman_active": false, "kinetic_energy": "O 66%, S 29%", "motion": "bends SO₄ groups"}, {"frequency_cm-1": 616, "symmetry": "Ag", "relative_intensity": null, "raman_active": true, "kinetic_energy": "O 72%, S 24%", "motion": "bends SO₄ groups"}, {"frequency_cm-1": 618, "symmetry": "Au", "relative_intensity": 2, "raman_active": false, "kinetic_energy": "O 69%, S 28%", "motion": "bends SO₄ groups"}, {"frequency_cm-1": 623, "symmetry": "Ag", "relative_intensity": null, "raman_active": true, "kinetic_energy": "O 71%, S 23%", "motion": "bends SO₄ groups"}, {"frequency_cm-1": 630, "symmetry": "Ag", "relative_intensity": null, "raman_active": true, "kinetic_energy": "O 69%, S 25%", "motion": "bends SO₄ groups"}, {"frequency_cm-1": 653, "symmetry": "Au", "relative_intensity": 3, "raman_active": false, "kinetic_energy": "O 69%, S 31%", "motion": "bends SO₄ groups"}, {"frequency_cm-1": 653, "symmetry": "Ag", "relative_intensity": null, "raman_active": true, "kinetic_energy": "O 71%, S 26%", "motion": "bends SO₄ groups"}, {"frequency_cm-1": 655, "symmetry": "Ag", "relative_intensity": null, "raman_active": true, "kinetic_energy": "O 70%, S 27%", "motion": "bends SO₄ groups"}, {"frequency_cm-1": 671, "symmetry": "Au", "relative_intensity": 0, "raman_active": false, "kinetic_energy": "O 70%, S 24%", "motion": "bends SO₄ groups"}, {"frequency_cm-1": 673, "symmetry": "Au", "relative_intensity": 2, "raman_active": false, "kinetic_energy": "O 72%, S 24%", "motion": "bends SO₄ groups"}, {"frequency_cm-1": 679, "symmetry": "Ag", "relative_intensity": null, "raman_active": true, "kinetic_energy": "O 71%, S 23%", "motion": "bends SO₄ groups"}, {"frequency_cm-1": 1006, "symmetry": "Ag", "relative_intensity": null, "raman_active": true, "kinetic_energy": "O 56%, S 44%", "motion": "stretches S–O antisymmetrically"}, {"frequency_cm-1": 1033, "symmetry": "Au", "relative_intensity": 16, "raman_active": false, "kinetic_energy": "O 69%, S 30%", "motion": "stretches S–O antisymmetrically"}, {"frequency_cm-1": 1048, "symmetry": "Au", "relative_intensity": 36, "raman_active": false, "kinetic_energy": "O 70%, S 29%", "motion": "stretches S–O antisymmetrically"}, {"frequency_cm-1": 1048, "symmetry": "Ag", "relative_intensity": null, "raman_active": true, "kinetic_energy": "O 68%, S 32%", "motion": "stretches S–O antisymmetrically"}, {"frequency_cm-1": 1059, "symmetry": "Ag", "relative_intensity": null, "raman_active": true, "kinetic_energy": "O 93%", "motion": "stretches S–O"}, {"frequency_cm-1": 1061, "symmetry": "Au", "relative_intensity": 13, "raman_active": false, "kinetic_energy": "O 90%", "motion": "stretches S–O"}, {"frequency_cm-1": 1063, "symmetry": "Au", "relative_intensity": 37, "raman_active": false, "kinetic_energy": "O 87%", "motion": "stretches S–O"}, {"frequency_cm-1": 1064, "symmetry": "Ag", "relative_intensity": null, "raman_active": true, "kinetic_energy": "O 88%", "motion": "stretches S–O"}, {"frequency_cm-1": 1075, "symmetry": "Au", "relative_intensity": 77, "raman_active": false, "kinetic_energy": "O 67%, S 32%", "motion": "stretches S–O antisymmetrically"}, {"frequency_cm-1": 1075, "symmetry": "Ag", "relative_intensity": null, "raman_active": true, "kinetic_energy": "O 88%", "motion": "stretches S–O"}, {"frequency_cm-1": 1080, "symmetry": "Ag", "relative_intensity": null, "raman_active": true, "kinetic_energy": "O 67%, S 32%", "motion": "stretches S–O antisymmetrically"}, {"frequency_cm-1": 1083, "symmetry": "Au", "relative_intensity": 29, "raman_active": false, "kinetic_energy": "O 74%, S 26%", "motion": "stretches S–O"}, {"frequency_cm-1": 1090, "symmetry": "Au", "relative_intensity": 29, "raman_active": false, "kinetic_energy": "O 65%, S 35%", "motion": "stretches S–O antisymmetrically"}, {"frequency_cm-1": 1107, "symmetry": "Ag", "relative_intensity": null, "raman_active": true, "kinetic_energy": "O 60%, S 40%", "motion": "stretches S–O antisymmetrically"}, {"frequency_cm-1": 1113, "symmetry": "Au", "relative_intensity": 100, "raman_active": false, "kinetic_energy": "O 57%, S 42%", "motion": "stretches S–O antisymmetrically"}, {"frequency_cm-1": 1115, "symmetry": "Ag", "relative_intensity": null, "raman_active": true, "kinetic_energy": "O 59%, S 41%", "motion": "stretches S–O antisymmetrically"}, {"frequency_cm-1": 1126, "symmetry": "Au", "relative_intensity": 11, "raman_active": false, "kinetic_energy": "O 61%, S 39%", "motion": "stretches S–O antisymmetrically"}, {"frequency_cm-1": 1137, "symmetry": "Ag", "relative_intensity": null, "raman_active": true, "kinetic_energy": "O 58%, S 42%", "motion": "stretches S–O antisymmetrically"}, {"frequency_cm-1": 1144, "symmetry": "Ag", "relative_intensity": null, "raman_active": true, "kinetic_energy": "O 60%, S 40%", "motion": "stretches S–O antisymmetrically"}, {"frequency_cm-1": 1159, "symmetry": "Au", "relative_intensity": 62, "raman_active": false, "kinetic_energy": "O 59%, S 41%", "motion": "stretches S–O antisymmetrically"}, {"frequency_cm-1": 1169, "symmetry": "Ag", "relative_intensity": null, "raman_active": true, "kinetic_energy": "O 58%, S 42%", "motion": "stretches S–O antisymmetrically"}, {"frequency_cm-1": 1236, "symmetry": "Au", "relative_intensity": 2, "raman_active": false, "kinetic_energy": "O 62%, S 38%", "motion": "stretches S–O antisymmetrically"}, {"frequency_cm-1": 1266, "symmetry": "Au", "relative_intensity": 2, "raman_active": false, "kinetic_energy": "O 61%, S 39%", "motion": "stretches S–O antisymmetrically"}, {"frequency_cm-1": 1268, "symmetry": "Ag", "relative_intensity": null, "raman_active": true, "kinetic_energy": "O 60%, S 40%", "motion": "stretches S–O antisymmetrically"}]}, "structure": {"cell": {"a": 8.4, "b": 8.406, "c": 8.924, "alpha": 62.94, "beta": 62.1, "gamma": 60.76}, "sites": [["Ti", "2i", 0.1438, 0.1425, 0.068], ["Ti", "2i", 0.3526, 0.3543, 0.4474], ["S", "2i", 0.0325, 0.4677, 0.2471], ["S", "2i", 0.2524, 0.9631, 0.7497], ["S", "2i", 0.4512, 0.7551, 0.2557], ["O", "2i", 0.02, 0.62, 0.0794], ["O", "2i", 0.1136, 0.2809, 0.2156], ["O", "2i", 0.1171, 0.893, 0.762], ["O", "2i", 0.1598, 0.4769, 0.3101], ["O", "2i", 0.1601, 0.5143, 0.6202], ["O", "2i", 0.2042, 0.9848, 0.9234], ["O", "2i", 0.2339, 0.1514, 0.6142], ["O", "2i", 0.2622, 0.8891, 0.2363], ["O", "2i", 0.3949, 0.2007, 0.907], ["O", "2i", 0.4511, 0.83, 0.7054], ["O", "2i", 0.465, 0.7685, 0.4083], ["O", "2i", 0.4657, 0.5593, 0.2892]], "relaxed_in": "r²SCAN+U (U = 1.4 eV on Ti)", "starting_structure": "a calculated one from the Materials Project"}, "ground_state": {"method": "r²SCAN+U", "program": "dft", "energy_above_hull_meV_per_atom": 9, "magnetic_order": "ferromagnetic", "kind_of_order_is_decided_in_this_method": false}, "notes_on_the_results": {"notes": ["The Born charges, as means over directions and each element's atoms, are 4.24 for Ti, 4.40 for S and −1.81 for O. A line's dipole needn't follow from the mean Born charges, since their principal values run from 3.45 to 5.09 for S and from −4.14 to −0.74 for O.", "The remaining notes are on the crystal's structure and ground state.", "The crystal's relaxation began in space group R-3 with 34 atoms in the primitive cell, and didn't keep that symmetry.", "The magnetic order is undecided, since the lowest states are too close to rank with confidence.", "The gap depends on the order: in r²SCAN+U and on the same k-points, another state, with opposed spins and no net moment, has a gap that is 0.07 eV wider."]}, "run_times": {"this_property": ["r²SCAN+U finite-difference Γ-point phonons with their ground state (34 atoms, 48 k-points, spin-polarised): 3.0 h on 16 vCPUs (AMD EPYC).", "r²SCAN+U single point with Berry-phase polarisation, 103 runs (34 atoms, 4×4×4 k-mesh, spin-polarised): 2.9 to 7.0 min each on 16 vCPUs (AMD EPYC), summing to 7.7 h.", "HSE06 single point (34 atoms, 12 k-points, spin-polarised): 13 min on 16 vCPUs (AMD EPYC).", "HSE06 DFPT permittivity and Born charges with their ground state (34 atoms, 12 k-points, spin-polarised): 68 min on 32 vCPUs (AMD EPYC).", "Together these used 210 vCPU-hours."]}}